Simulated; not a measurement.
{"series": "A radical breaks one of a surface atom's bonds (the surface: Si₀.₅Ge₀.₅(100)-(2×1), with one Cl on each dimer atom; the site: 6; the bond: to *Si (a back bond); the atom's end groups: Cl; the atom's bonds to the solid: 3; the atom that the radical attacks: the reacting one)", "what_changes": "the etchant", "about": "These values are gathered from the members' own records, and the series may have further members that aren't given here. A pair of members is compared in the methods that have both. The methods disagree on it if two put it in opposite orders, each by more than any stated margin, and it's otherwise too close to tell if one is within that margin. Signs are counted likewise. A percentage is null where the mean size is within the margin. Agreement between methods doesn't show that they're right.", "quantities": [{"quantity": "the adsorption energy, in eV", "methods_and_checks": ["Plane-wave PAW DFT on slabs in the DFT code, with no zero-point terms. A learned potential proposed the structures, r²SCAN+rVV10 converged them, and any other method is a single point on those. For five abstractions of H from silanes and germane by H or Br atoms in the gas, whose measured activation energies are 0.03 to 0.22 eV, r²SCAN+rVV10 and HSE06-D3(BJ) gave no barrier, and CCSD(T) on r²SCAN+rVV10's paths was 67% too low, so all missed our mark. The highest step of one atom's removal didn't predict the measured activation energies of eight whole etches of Si and SiO₂, and missed our mark. Three of those, all by halogens or their atoms, had a stage for which no path to a stable product was found, and the other five were off by 0.8 eV on average (about 80%). RPBE has no dispersion term, so can put a state that dispersion binds, as it does a large adsorbed molecule, far too high. The methods' agreement is therefore also counted without it."], "members": [{"member": "Cl", "note": "Its own record lists a doubt. A search for the etchant's first reaction there has a record of its own.", "r²SCAN+rVV10": -0.31, "HSE06-D3(BJ)": -0.23, "rev-vdW-DF2": -0.43, "RPBE": -0.11}, {"member": "H", "note": "Its own record lists a doubt. A search for the etchant's first reaction there has a record of its own. One of its states has partly filled levels, and so no true spin state.", "r²SCAN+rVV10": -0.07, "HSE06-D3(BJ)": -0.02, "rev-vdW-DF2": -0.06, "RPBE": 0.1}], "agreement": {"margin": 0.03, "all methods but RPBE": {"on_each_member's_sign": {"agree": 1, "disagree": 0, "too_close_to_tell": 1}, "on_each_pair's_order": {"agree": 1, "disagree": 0}}, "all methods": {"on_each_member's_sign": {"agree": 1, "disagree": 1}, "on_each_pair's_order": {"agree": 1, "disagree": 0}}, "HSE06-D3(BJ) against r²SCAN+rVV10": {"on_each_member's_sign": {"agree": 1, "disagree": 0, "too_close_to_tell": 1}, "on_each_pair's_order": {"agree": 1, "disagree": 0}, "mean_difference": 0.065, "mean_absolute_difference_as_percent_of_the_mean_size": 34.2, "mean_absolute_difference_in_changes_between_members_as_percent_of_their_mean_size": 12.5}, "rev-vdW-DF2 against r²SCAN+rVV10": {"on_each_member's_sign": {"agree": 2, "disagree": 0}, "on_each_pair's_order": {"agree": 1, "disagree": 0}, "mean_difference": -0.055, "mean_absolute_difference_as_percent_of_the_mean_size": 34.2, "mean_absolute_difference_in_changes_between_members_as_percent_of_their_mean_size": 54.2}, "RPBE against r²SCAN+rVV10": {"on_each_member's_sign": {"agree": 1, "disagree": 1}, "on_each_pair's_order": {"agree": 1, "disagree": 0}, "mean_difference": 0.185, "mean_absolute_difference_as_percent_of_the_mean_size": 97.4, "mean_absolute_difference_in_changes_between_members_as_percent_of_their_mean_size": 12.5}}}, {"quantity": "the reaction energy, in eV", "methods_and_checks": ["Plane-wave PAW DFT on slabs in the DFT code, with no zero-point terms. A learned potential proposed the structures, r²SCAN+rVV10 converged them, and any other method is a single point on those. For five abstractions of H from silanes and germane by H or Br atoms in the gas, whose measured activation energies are 0.03 to 0.22 eV, r²SCAN+rVV10 and HSE06-D3(BJ) gave no barrier, and CCSD(T) on r²SCAN+rVV10's paths was 67% too low, so all missed our mark. The highest step of one atom's removal didn't predict the measured activation energies of eight whole etches of Si and SiO₂, and missed our mark. Three of those, all by halogens or their atoms, had a stage for which no path to a stable product was found, and the other five were off by 0.8 eV on average (about 80%). RPBE has no dispersion term, so can put a state that dispersion binds, as it does a large adsorbed molecule, far too high. The methods' agreement is therefore also counted without it."], "members": [{"member": "Cl", "note": "Its own record lists a doubt. A search for the etchant's first reaction there has a record of its own. It's to the lowest product found. The first search's own product lies 0.34 eV lower in r²SCAN+rVV10, but is clearly another equation's.", "r²SCAN+rVV10": -1.58, "HSE06-D3(BJ)": -1.52, "rev-vdW-DF2": -1.59, "RPBE": -0.86}, {"member": "H", "note": "Its own record lists a doubt. A search for the etchant's first reaction there has a record of its own. One of its states has partly filled levels, and so no true spin state. It's to the lowest product found. The first search's product gives -0.66 eV in r²SCAN+rVV10.", "r²SCAN+rVV10": -0.97, "HSE06-D3(BJ)": -0.88, "rev-vdW-DF2": -1.07, "RPBE": -0.73}], "agreement": {"margin": 0.03, "all methods but RPBE": {"on_each_member's_sign": {"agree": 2, "disagree": 0}, "on_each_pair's_order": {"agree": 1, "disagree": 0}}, "all methods": {"on_each_member's_sign": {"agree": 2, "disagree": 0}, "on_each_pair's_order": {"agree": 1, "disagree": 0}}, "HSE06-D3(BJ) against r²SCAN+rVV10": {"on_each_member's_sign": {"agree": 2, "disagree": 0}, "on_each_pair's_order": {"agree": 1, "disagree": 0}, "mean_difference": 0.075, "mean_absolute_difference_as_percent_of_the_mean_size": 5.9, "mean_absolute_difference_in_changes_between_members_as_percent_of_their_mean_size": 4.9}, "rev-vdW-DF2 against r²SCAN+rVV10": {"on_each_member's_sign": {"agree": 2, "disagree": 0}, "on_each_pair's_order": {"agree": 1, "disagree": 0}, "mean_difference": -0.055, "mean_absolute_difference_as_percent_of_the_mean_size": 4.3, "mean_absolute_difference_in_changes_between_members_as_percent_of_their_mean_size": 14.8}, "RPBE against r²SCAN+rVV10": {"on_each_member's_sign": {"agree": 2, "disagree": 0}, "on_each_pair's_order": {"agree": 1, "disagree": 0}, "mean_difference": 0.48, "mean_absolute_difference_as_percent_of_the_mean_size": 37.6, "mean_absolute_difference_in_changes_between_members_as_percent_of_their_mean_size": 78.7}}}]}